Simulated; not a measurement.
{"material": "amorphous SiO₂/largely crystalline HfO₂ with an oxide layer of 50% Ge and 50% Li, at 3.6×10¹⁴ cations/cm²", "family": "thinner and thicker dipole layers between amorphous silica and largely crystalline hafnia", "design": {"dopant": "Li", "codopant": "Ge", "share": 50, "cations": 4}, "added_cations_1e14_per_cm2": {"Ge": 1.81, "Li": 1.81}, "method": "Learned potentials made this structure. NEP89 quenched the two films, and PET-MAD relaxed them, and then, with every mass set to 25 u, melted the middle of the stack at 5000 K, held it at 3200 K for 4.5 ps, cooled it to 1400 K in 9 ps and then to 100 K, and relaxed it. r²SCAN at 500 eV (PAW, Γ point, dipole correction) then relaxed it for up to 12 steps, towards 0.12 eV/Å. Atoms tagged 0 stayed where the potentials put them, and those tagged 2 moved as one body. The undoped stacks' and crystalline oxides' values were calculated beforehand in the DFT code, with the same PAW files. A threshold shift is the vacuum step of a blank, which is the same stack with a layer of HfO₂, less this stack's. The blank's layer has as many cations as this one. What HSE06 adds to the blank is taken from a blank with eight. No cell was tested for whether bonds still join the silica to the hafnia.", "check_against_measurements": "At this dose the method failed its check. With La, Al and Y, mean shifts from the blank were 0.165 V off, where predicting no shift gives 0.166, though the three came out in the measured order. From the stack with no layer, which wasn't the check's zero, they were 0.05 V off. The measured values were interpolated or scaled from other doses, and the other elements and quantities are unchecked at this one. No measured shift was compared for Ge. No measured shift was compared for Li.", "limits": "There is no silicon channel, gate metal or fixed charge, and the layer was put at the interface by hand. The potentials have no explicit long-range electrostatics. PET-MAD's energies favour large dipoles more than r²SCAN's do, so it probably exaggerates differences between layers. The slab's free faces can set its gap. The melt's height is fixed by an assumed volume for each oxide, which the added thickness mostly repeats.", "note": "This is one small glass. Its step scatters from glass to glass by 0.6 to 1.2 V, depending on the layer, so only the mean of many is a prediction. A state's shares are as the DFT code divides it among the atoms, and another division would give other shares.", "zero_of_the_shifts": "The blank only adds HfO₂ to HfO₂, which should shift nothing, yet its vacuum step lies 0.21 ± 0.05 V from that of the stack with no layer, for an unknown cause. So the zero of these shifts is unsure by about that much, and those from the blank were mostly more negative than the measured ones.", "threshold_shift_of_all_cells_V": {"mean": -0.476, "standard_error": 0.076, "cells": 126, "mean_from_the_stack_with_no_layer": -0.257}, "r2SCAN": {"vacuum_step_hafnia_less_silica_eV": -2.001, "slab_gap_eV": 4.201, "highest_filled_state_shares": {"O": 0.95, "Si": 0.01, "Hf": 0.05, "Li": 0.0, "Ge": 0.0}, "lowest_empty_state_shares": {"O": 0.39, "Si": 0.0, "Hf": 0.6, "Li": 0.0, "Ge": 0.0}, "threshold_shift_V": 0.329, "largest_force_left_eV_per_angstrom": 0.094, "dopants": {"Ge": {"effective_coordination_number": 4.69, "oxygen_bond_angstrom": 1.82, "share_of_its_oxygens_on_Si": 0.0, "share_of_its_oxygens_on_Hf": 1.0}, "Li": {"effective_coordination_number": 2.92, "oxygen_bond_angstrom": 1.961, "share_of_its_oxygens_on_Si": 0.17, "share_of_its_oxygens_on_Hf": 1.0}}, "Si_O_Si_bridges": 45, "oxygens_on_one_Si": 6, "O_O_bonds": 0}, "structure_from_the_learned_potentials": {"cell_angstrom": [10.5, 10.5, 28.0], "elements": "O Si O O O O O O O O O O O Si Si Si O O Si Si O O O O Si Si O Si Si O Si O Si O O O O Si O Si Si O O O Si O O O O O Si O O O O O O O Si O Si O Si O O Si Si Si Si O O O Hf O O Hf Hf O O O O O O O O O O O O Hf O O O Hf O Hf O O O O O O Hf O Hf O O Hf Hf Hf O O Hf O O O Hf Hf O O O O Hf O Hf Hf O Hf O Hf O Hf O O Hf Hf O O O Hf O O O Hf Li Ge O Ge O O O Li O", "tags": "011001110001000011001101111100011001001110000010100101100001111000110011111211222221112122211112112122211122112122221122112121221122211222111212111111111", "positions_angstrom": [[9.02, 7.674, 6.324], [9.988, 7.367, 11.567], [3.308, 7.632, 10.815], [6.569, 7.898, 8.934], [5.704, 0.952, 7.976], [0.067, 7.637, 15.946], [6.634, 6.464, 13.234], [2.394, 1.765, 10.049], [7.184, 9.766, 6.386], [5.627, 4.313, 5.758], [6.888, 3.154, 7.643], [1.145, 3.345, 11.925], [9.786, 10.264, 6.284], [10.114, 6.482, 6.662], [3.222, 9.884, 6.604], [6.782, 3.162, 6.014], [10.433, 8.243, 12.88], [2.628, 9.633, 16.637], [4.653, 4.762, 7.024], [9.652, 3.538, 6.299], [5.703, 6.101, 10.67], [0.642, 7.602, 10.489], [3.261, 10.345, 8.156], [5.783, 2.77, 10.006], [5.644, 5.648, 12.22], [2.042, 6.879, 10.154], [1.941, 9.784, 10.354], [1.424, 8.408, 13.569], [9.175, 4.836, 8.921], [6.327, 1.685, 5.524], [5.993, 0.391, 6.452], [7.071, 9.945, 10.55], [3.145, 9.185, 11.246], [0.166, 2.249, 6.157], [3.303, 5.57, 6.599], [10.164, 5.815, 12.099], [5.41, 5.811, 7.99], [2.508, 6.942, 7.016], [4.42, 10.104, 10.892], [5.402, 2.776, 11.584], [7.785, 8.761, 9.684], [2.224, 7.022, 8.609], [3.272, 8.268, 6.524], [9.987, 6.098, 8.254], [8.67, 9.215, 6.815], [1.891, 0.118, 5.983], [8.617, 7.861, 10.823], [4.352, 3.371, 7.86], [5.984, 1.357, 12.11], [10.084, 5.055, 5.852], [0.534, 0.724, 6.686], [9.896, 4.232, 10.209], [1.067, 7.062, 6.305], [2.235, 1.158, 12.717], [6.089, 4.068, 12.311], [8.748, 9.251, 8.436], [8.274, 3.358, 5.443], [9.363, 3.619, 7.882], [5.638, 2.512, 8.449], [3.824, 3.013, 11.774], [5.875, 10.306, 11.616], [4.154, 5.914, 12.818], [0.528, 4.671, 11.264], [4.597, 10.316, 5.884], [0.81, 0.624, 8.316], [6.348, 6.304, 9.19], [2.375, 2.297, 11.608], [3.473, 6.28, 14.243], [2.168, 0.381, 9.206], [7.698, 5.417, 9.185], [5.758, 9.319, 12.862], [1.864, 5.353, 10.622], [9.073, 10.332, 18.352], [9.568, 0.504, 16.428], [7.055, 8.744, 18.964], [2.026, 0.787, 22.125], [3.853, 8.071, 16.983], [3.828, 8.989, 18.858], [3.775, 7.186, 22.556], [3.775, 9.993, 22.497], [7.274, 9.995, 22.505], [7.277, 1.936, 22.555], [3.776, 4.744, 22.502], [8.596, 8.744, 17.131], [2.678, 9.085, 12.791], [0.321, 0.958, 18.513], [9.016, 4.79, 20.549], [5.228, 6.752, 17.776], [9.024, 7.512, 20.741], [9.025, 0.79, 22.127], [5.524, 10.038, 20.543], [4.32, 7.522, 14.979], [10.474, 6.118, 18.384], [5.641, 10.338, 18.484], [1.011, 9.633, 14.569], [2.026, 6.038, 22.129], [3.537, 5.018, 15.214], [0.678, 2.058, 14.94], [9.014, 10.039, 20.543], [9.038, 3.482, 16.869], [7.273, 4.746, 22.51], [5.524, 4.79, 20.548], [5.527, 0.788, 22.128], [7.258, 3.645, 18.956], [5.682, 4.895, 18.392], [0.366, 8.869, 18.737], [3.775, 1.934, 22.555], [0.276, 3.374, 21.029], [0.259, 2.34, 16.866], [1.809, 4.98, 18.44], [2.023, 4.786, 20.546], [1.988, 6.947, 14.019], [3.777, 8.624, 21.026], [2.026, 2.259, 20.737], [5.526, 7.511, 20.743], [2.023, 10.034, 20.542], [2.334, 0.175, 18.353], [8.974, 4.683, 18.434], [0.273, 9.994, 22.494], [0.276, 7.186, 22.555], [7.124, 6.957, 15.816], [7.344, 0.864, 18.234], [0.276, 8.623, 21.025], [2.261, 1.662, 16.934], [7.276, 3.379, 21.032], [9.561, 9.312, 15.364], [7.277, 7.188, 22.557], [3.776, 3.375, 21.029], [0.283, 3.634, 18.927], [6.33, 8.146, 14.342], [0.277, 1.935, 22.554], [9.024, 6.04, 22.132], [5.528, 2.262, 20.743], [1.624, 4.045, 16.756], [3.629, 3.334, 16.301], [5.527, 6.039, 22.133], [9.026, 2.263, 20.741], [0.274, 4.744, 22.5], [5.724, 9.098, 16.76], [2.192, 0.92, 14.692], [3.706, 4.188, 18.62], [2.026, 7.508, 20.739], [3.836, 2.03, 14.9], [7.275, 8.628, 21.029], [7.252, 2.572, 17.283], [7.036, 7.669, 17.452], [4.12, 1.08, 18.565], [0.555, 7.56, 17.574], [2.249, 6.887, 17.62], [7.989, 9.19, 14.302], [7.558, 6.106, 18.252], [7.246, 5.406, 14.823], [5.586, 3.716, 16.803]]}, "structure_after_r2SCAN": {"cell_angstrom": [10.5, 10.5, 28.0], "elements": "O Si O O O O O O O O O O O Si Si Si O O Si Si O O O O Si Si O Si Si O Si O Si O O O O Si O Si Si O O O Si O O O O O Si O O O O O O O Si O Si O Si O O Si Si Si Si O O O Hf O O Hf Hf O O O O O O O O O O O O Hf O O O Hf O Hf O O O O O O Hf O Hf O O Hf Hf Hf O O Hf O O O Hf Hf O O O O Hf O Hf Hf O Hf O Hf O Hf O O Hf Hf O O O Hf O O O Hf Li Ge O Ge O O O Li O", "tags": "011001110001000011001101111100011001001110000010100101100001111000110011111211222221112122211112112122211122112122221122112121221122211222111212111111111", "positions_angstrom": [[9.02, 7.674, 6.324], [10.009, 7.354, 11.595], [3.319, 7.583, 10.806], [6.569, 7.898, 8.934], [5.704, 0.952, 7.976], [0.228, 7.625, 15.965], [6.752, 6.408, 13.226], [2.408, 1.752, 10.062], [7.184, 9.766, 6.386], [5.627, 4.313, 5.758], [6.888, 3.154, 7.643], [1.142, 3.318, 11.927], [9.786, 10.264, 6.284], [10.114, 6.482, 6.662], [3.222, 9.884, 6.604], [6.782, 3.162, 6.014], [10.492, 8.192, 12.931], [2.754, 9.578, 16.686], [4.653, 4.762, 7.024], [9.652, 3.538, 6.299], [5.736, 6.095, 10.682], [0.664, 7.59, 10.522], [3.261, 10.345, 8.156], [5.779, 2.753, 10.007], [5.722, 5.619, 12.225], [2.043, 6.848, 10.15], [1.963, 9.768, 10.343], [1.503, 8.366, 13.591], [9.175, 4.836, 8.921], [6.327, 1.685, 5.524], [5.993, 0.391, 6.452], [7.102, 9.939, 10.552], [3.167, 9.142, 11.218], [0.166, 2.249, 6.157], [3.303, 5.57, 6.599], [10.178, 5.795, 12.107], [5.41, 5.811, 7.99], [2.508, 6.942, 7.016], [4.458, 10.039, 10.882], [5.404, 2.753, 11.583], [7.799, 8.749, 9.686], [2.224, 7.022, 8.609], [3.272, 8.268, 6.524], [9.987, 6.098, 8.254], [8.67, 9.215, 6.815], [1.891, 0.118, 5.983], [8.643, 7.858, 10.836], [4.352, 3.371, 7.86], [5.965, 1.324, 12.108], [10.084, 5.055, 5.852], [0.534, 0.724, 6.686], [9.88, 4.223, 10.214], [1.067, 7.062, 6.305], [2.29, 1.149, 12.729], [6.123, 4.031, 12.302], [8.748, 9.251, 8.436], [8.274, 3.358, 5.443], [9.363, 3.619, 7.882], [5.638, 2.512, 8.449], [3.832, 3.022, 11.782], [5.899, 10.27, 11.612], [4.251, 5.916, 12.85], [0.521, 4.644, 11.263], [4.597, 10.316, 5.884], [0.81, 0.624, 8.316], [6.348, 6.304, 9.19], [2.391, 2.29, 11.616], [3.583, 6.266, 14.281], [2.168, 0.381, 9.206], [7.698, 5.417, 9.185], [5.827, 9.275, 12.86], [1.849, 5.318, 10.6], [9.224, 10.281, 18.376], [9.728, 0.455, 16.462], [7.248, 8.734, 18.991], [2.214, 0.789, 22.156], [4.021, 8.057, 17.026], [4.0, 8.976, 18.898], [3.964, 7.188, 22.588], [3.963, 9.995, 22.528], [7.462, 9.997, 22.536], [7.465, 1.938, 22.586], [3.964, 4.745, 22.534], [8.74, 8.7, 17.133], [2.72, 9.048, 12.77], [0.472, 0.922, 18.551], [9.204, 4.792, 20.58], [5.397, 6.737, 17.829], [9.213, 7.513, 20.772], [9.213, 0.791, 22.158], [5.712, 10.04, 20.575], [4.432, 7.511, 15.009], [10.655, 6.094, 18.397], [5.808, 10.333, 18.515], [1.118, 9.607, 14.583], [2.214, 6.04, 22.16], [3.678, 5.003, 15.253], [0.81, 2.037, 14.975], [9.203, 10.041, 20.574], [9.214, 3.462, 16.911], [7.462, 4.748, 22.542], [5.713, 4.792, 20.579], [5.715, 0.79, 22.16], [7.435, 3.636, 18.986], [5.857, 4.865, 18.412], [0.545, 8.836, 18.758], [3.964, 1.936, 22.586], [0.465, 3.376, 21.06], [0.415, 2.305, 16.904], [1.991, 4.951, 18.463], [2.212, 4.787, 20.578], [2.091, 6.916, 14.049], [3.966, 8.626, 21.057], [2.215, 2.261, 20.769], [5.714, 7.513, 20.775], [2.211, 10.036, 20.573], [2.487, 0.144, 18.386], [9.152, 4.671, 18.465], [0.462, 9.995, 22.526], [0.465, 7.188, 22.586], [7.218, 6.929, 15.816], [7.518, 0.842, 18.276], [0.464, 8.625, 21.056], [2.408, 1.622, 16.962], [7.464, 3.381, 21.063], [9.67, 9.28, 15.377], [7.465, 7.189, 22.589], [3.965, 3.377, 21.06], [0.465, 3.625, 18.963], [6.439, 8.1, 14.321], [0.466, 1.936, 22.585], [9.213, 6.042, 22.163], [5.716, 2.263, 20.774], [1.8, 4.007, 16.796], [3.789, 3.287, 16.318], [5.715, 6.041, 22.164], [9.214, 2.265, 20.772], [0.463, 4.746, 22.531], [5.868, 9.097, 16.798], [2.299, 0.892, 14.695], [3.887, 4.166, 18.667], [2.214, 7.51, 20.771], [3.96, 1.991, 14.915], [7.464, 8.63, 21.06], [7.431, 2.553, 17.314], [7.184, 7.645, 17.458], [4.283, 1.063, 18.574], [0.736, 7.534, 17.585], [2.428, 6.856, 17.641], [8.087, 9.152, 14.324], [7.736, 6.081, 18.238], [7.403, 5.382, 14.815], [5.745, 3.682, 16.828]]}, "run_times": ["melt and quench of 2 cells with the learned potential PET-MAD, 64 runs (153 atoms): 1,897 to 5,195 s each on 4 vCPUs (AMD EPYC, Intel Xeon).", "r²SCAN relaxation, 127 runs (153 atoms): 91 to 842 s each on 16 vCPUs (AMD EPYC, Intel Xeon).", "HSE06 single point, 4 runs (153 atoms): 380 to 517 s each on 16 vCPUs (AMD EPYC)."]}